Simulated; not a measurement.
{"formula": "NiO2", "space_group": "P-3m1", "property": "barrier to an ion's migration", "of": {"ion": "O", "charge": -2, "mechanism": "vacancy", "path": "the easiest"}, "method": {"name": "HSE06 in a supercell, on paths from nudged elastic bands in the learned potential PET-MAD", "program": "The DFT code, with UPET 0.3.1 and ASE 3.30 for the paths", "known_error": "In our tests on 21 barriers of charged defects in insulators, nearly all of them vacancies, HSE06 missed the measured one by 0.16 eV on average and was too low in 17, where r²SCAN missed by 0.13 eV."}, "notes": ["The barrier is the least energy, above the lowest form of one isolated vacancy, at which the hops that were found join into an endless path. The energy to make the vacancy, its binding to other defects, and zero-point motion are left out.", "The potential's own figures and the size corrections come from structures that the learned potential PET-MAD relaxed and DFT didn't. The potential was trained on r²SCAN, and has no notion of charge.", "Each energy has its own size correction, for the strain between the defect and its periodic copies, which the potential finds in a cell of 216 atoms. By a sum over point charges, the charge's interaction with its copies makes the barrier too high by about 0.6 eV divided by the static permittivity, which wasn't calculated.", "HSE06 samples the supercell's whole zone with one special k-point.", "The limiting hop is that of DFT's path, and needn't be the one that sets the potential's own barrier.", "The search follows a limited number of forms and hops, and can miss a lower path.", "Fixed settings of the search for hops, unless a run says otherwise: BFGS relaxes the defect's forms to 0.015 eV/Å or for 150 steps, whichever comes first. Each hop is first relaxed halfway along, in up to 5 of the roomiest ways past the atoms in between. Only hops that may bear on a barrier, and a few more, get a band, by one of those ways. Another way gets one only if its middle lies below that band's top, so a lower way can be missed. A band starts with 5 to 9 images between its ends, and has springs of 1 eV/Å² and the improved tangent. FIRE moves it to 0.3 eV/Å or for 25 steps, and then, with its top image climbing and looser limits for the others, to 0.04 eV/Å or for 80 steps. A band that passes a resting place is split there. A top image that hasn't settled is then moved on its own, by BFGS. A hop is given up if its ends relax to other places, if over 0.12 eV/Å is left on its top image, or if an atom jumps over 2.2 Å between images. In a larger cell BFGS relaxes each form and saddle to 0.01 eV/Å or for 110 steps, with a saddle kept from moving along its unstable mode, or along its band if none is found. It counts as lost there if its fastest atom's distance to one of its 4 nearest neighbours changes by over 0.3 Å. Any band still running 120 minutes into the search is stopped, and so is any relaxation at 180 minutes.", "Fixed settings of the denser bands in PET-MAD: up to 12 hops that still have no saddle, and may decide the easiest path or the barrier that was asked for, get such bands from two starts, and keep the lower. Those have 7 to 35 images between their ends, whatever number the run has set, and springs of 5 eV/Å². FIRE moves them whole for up to 250 steps, and only then do their top images climb, by BFGS. They are given up 220 minutes into the search, and in this potential the search's other two limits on time are 180 minutes longer than usual.", "Fixed settings of DFT's correction of a hop: it takes up to 10 quasi-Newton steps, which start from the potential's force constants and move no atom over 0.2 Å. They end once the next is predicted to change the energy by under 0.02 eV, or 0.06 after the last that is allowed, and that change is added. A saddle whose first forces reach 0.15 eV/Å (rms) is also tested by a step off it, if any step is left. HSE06 takes its own such steps after the semilocal functional's, from that one's geometry and force constants wherever it has settled the cell.", "The remaining notes are on the crystal's structure and ground state.", "In a compound of low-spin Fe, Co or Ni without moments, the gap in r²SCAN+U+rVV10 can be too wide as well as too narrow."], "caution": "Some of these results are doubtful; see the notes after them.", "structure": {"cell": {"a": 2.77, "c": 4.35}, "sites": [["Ni", "1a", 0, 0, 0], ["O", "2d", "1/3", "2/3", 0.2171]], "relaxed_in": "r²SCAN+U+rVV10 (U = 2.4 eV on Ni)", "starting_structure": "a calculated one from the Materials Project"}, "values": {"barrier_eV": 2.35, "path_crosses_the_crystal": "in the ab plane", "hops_calculated_in_DFT": [{"between": "two O sites", "length_Å": 2.77, "direction": "along a", "saddle_above_the_lowest_form_eV": 2.35}, {"between": "two O sites", "length_Å": 2.47, "saddle_above_the_lowest_form_eV": 2.45}, {"between": "two O sites", "length_Å": 2.94, "saddle_above_the_lowest_form_eV": 2.47}], "neighbours_of_the_moving_ion": {"at_the_limiting_saddle": "1 Ni at 1.73 Å and 4 O at 2.24 to 2.60 Å", "nearest_other_atom_there": "Ni at 2.32 Å", "nearest_Ni_there_had_they_not_moved": "1.56 Å", "nearest_Ni_when_it_is_on_its_lattice_site": "3 at 1.86 Å"}, "size_correction_in_the_barrier_eV": 0.02, "by_the_learned_potential_alone": {"barrier_eV": 2.76, "energies_along_the_limiting_hop_without_size_correction_eV": [0.0, 0.76, 2.1, 2.75, 2.06, 0.68, 0.0], "limiting_hop_bows_by_Å": 0.4}}, "ground_state": {"method": "r²SCAN+U+rVV10", "program": "dft", "energy_above_hull_meV_per_atom": 156, "magnetic_order": "none"}, "notes_on_the_results": {"notes": ["The supercell has 72 atoms and repeats every 8.7 Å, with the crystal's lattice held. The vacancy is made by removing O²⁻, against a uniform background charge, so no polaron goes with it. The lattice is r²SCAN+U+rVV10's, and HSE06's own could give another barrier. Nothing is added to HSE06 for the dispersion forces that the ground state's method has. The potential has no notion of charge, so its own energies may be those of another charge.", "For comparison, r²SCAN+U+rVV10 by the DFT code puts the limiting saddle 2.49 eV above the same form of the vacancy, with the same correction for the cell's size, where HSE06 has 2.35.", "Each supercell was relaxed without spin, and then tried with two unpaired electrons, parallel and opposed, with its net moment held. Such a state was relaxed too if its energy and forces suggested that it would end no more than 0.35 eV higher, and only then were more unpaired electrons tried. One of those trials was stopped before it had finished, but it was only retracing the steps of another, which did finish. In the lowest state that was found, the vacancy at rest has opposed spins, with no net moment and an absolute magnetisation of 3.7 μB, and moments within the spheres of 3 Ni (up to 0.4 μB) and 3 O (up to 0.2 μB). The limiting saddle has a net moment of 4 μB, with moments within the spheres of the moving O (0.9 μB), 5 Ni (up to 1.1 μB) and 7 other O (up to 0.3 μB), some of them opposed to the others. In at least one of those cells, a level lies within 0.2 eV of the band edge with which it could exchange an electron, once we allow for how far HSE06's exchange moves a band's level on emptying or filling it in so small a cell, so the vacancy only just keeps its charge. The barrier is between those two states, so it supposes that the spin can change during the hop. A state with opposed spins is a broken-symmetry one, and isn't a pure singlet. Other states of the spins or orbitals, which weren't searched, could shift the barrier. The spins that are given here are HSE06's. The semilocal functional's figures are for its own lowest states, whose spins may differ, and the forces that HSE06 found on its structures are from runs without spin.", "On the vacancy as r²SCAN+U+rVV10 had relaxed it, HSE06 found forces of 0.58 eV/Å (rms), and took 2 steps, which moved atoms by up to 0.05 Å. On the saddle as r²SCAN+U+rVV10 had relaxed it, HSE06 found forces of 0.56 eV/Å (rms), and took 5 steps, which moved atoms by up to 0.09 Å.", "Of 5 candidate hops, the potential has a finished band for 4. Those with no finished band include one of 3.71 Å, whose roughly relaxed middle lies at 3.57 eV.", "HSE06's barrier was sought only for the easiest path. In the semilocal functional, the easiest path takes 2.49 eV, and joining hops into one network in all three directions takes 2.60 eV, by a calculation that rests partly on structures which only the potential relaxed.", "To the potential this lattice is squeezed, with a mean pressure of 2.4 GPa, which can shift its own values.", "In the supercell the potential has 2.92 eV for the saddle that limits its own easiest path, and on the same structures, with no atom moved, a second potential, PET-OMat, has 2.51 eV."]}, "run_times": {"this_property": ["HSE06 single point (3 atoms, 240 k-points): 6 s on 16 vCPUs (AMD EPYC).", "r²SCAN+U+rVV10 single point, 7 runs: from 4 s (3 atoms, 240 k-points) to 23 s (71 atoms, 1 k-point, charged cell) on 4 vCPUs (AMD EPYC), summing to 2.1 min.", "The learned potential PET-MAD, relaxations and nudged elastic bands for a vacancy's hops, then single points of the smaller cell in PET-OMat (71 atoms, at least 4 paths, minima and saddles relaxed again with 215 atoms): 50 min on 16 vCPUs (Intel Xeon).", "The learned potential PET-MAD, finite-difference Hessian to precondition DFT's steps, 4 runs (71 atoms): 50 to 74 s each on 4 vCPUs (AMD EPYC), summing to 3.8 min.", "r²SCAN+U+rVV10 single point, 79 runs (71 atoms, 1 k-point, charged cell): from 17 s to 5.0 min (spin-polarised) on 4 vCPUs, summing to 2.2 h.", "HSE06 single point, 80 runs (71 atoms, 1 k-point, charged cell): from 45 s to 8.4 min (spin-polarised) on 16 vCPUs (Intel Xeon), summing to 4.6 h.", "r²SCAN+U+rVV10 single point, 3 runs (71 atoms, 1 k-point, spin-polarised, charged cell): 5.6 to 17 min each on 4 vCPUs (Intel Xeon), summing to 29 min.", "HSE06 single point (71 atoms, 1 k-point, spin-polarised, charged cell): 52 min on 16 vCPUs (Intel Xeon).", "HSE06 single point, unfinished (71 atoms, 1 k-point, spin-polarised, charged cell): 38 min on 16 vCPUs (Intel Xeon).", "Together these used 123 vCPU-hours."]}}